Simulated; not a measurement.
{"formula": "TiTaMn4", "space_group": "F-43m", "property": "a calculation that gave no result", "of": {"calculation": "magnetocrystalline anisotropy", "settings": {"functional": "r2SCAN", "self-consistent": false}}, "method": {"name": "magnetocrystalline anisotropy, for the crystal as relaxed in r²SCAN", "program": "dft"}, "notes": ["The remaining notes are on the crystal's structure and ground state.", "r²SCAN can give a metal moments that are too large, or that the real one lacks, and can choose the wrong order."], "caution": "The crystal's structure or ground state is in some doubt; see the notes after the results.", "structure": {"cell": {"a": 6.881}, "sites": [["Ti", "4a", 0, 0, 0], ["Ta", "4c", 0.25, 0.25, 0.25], ["Mn", "16e", 0.6254, 0.6254, 0.6254]], "relaxed_in": "r²SCAN", "starting_structure": "a calculated one from the Alexandria database"}, "ground_state": {"method": "r²SCAN", "program": "dft", "energy_above_hull_meV_per_atom": 35, "magnetic_order": "antiferromagnetic"}, "notes_on_the_results": {"notes": ["The anisotropy is not settled, since the spins' response to spin–orbit coupling comes out unstable. An unstable response may be the method's fault, or the calculated collinear order may be no minimum.", "The remaining notes are on the crystal's structure and ground state.", "In its magnetic order, a distortion strains the crystal by up to 1.0% and shifts atoms by up to 0.03 Å, which is averaged out in the structure that is given."]}, "run_times": {"this_calculation": ["r²SCAN single point with force-theorem magnetic anisotropy, stopped by an error, 3 runs (12 atoms, 256 k-points, spin-polarised): 42 to 80 s each on 16 vCPUs (AMD EPYC), summing to 3.0 min."]}}